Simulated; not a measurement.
{"formula": "Y2Te2S", "space_group": "Ibam", "property": "Bader charges", "method": {"name": "r²SCAN+rVV10, with Bader's analysis of the density", "program": "our DFT code", "known_error": "In our tests on over 100 crystals, our DFT code's and VASP's mean charges of an element differed by 0.01 e in the median, and by about 0.3 e at most, in perchlorates, where our DFT code's match a calculation with all the electrons."}, "notes": ["A Bader charge is not an oxidation state: in a salt it's usually smaller, and in an alloy it also counts how the atoms share the space.", "Our own script averages the atoms' charges, and gives any maximum of the density on a bond between two like atoms of a non-metal or metalloid to those atoms.", "The values leave out spin–orbit coupling."], "caution": "The crystal's structure or ground state is in some doubt; see the notes after the results.", "values": {"mean_charges_e": {"Y": 1.92, "Te": -1.26, "S": -1.34}, "mean_basin_volumes_Å3": {"Y": 16.0, "Te": 43.1, "S": 28.0}}, "structure": {"cell": {"a": 7.928, "b": 11.557, "c": 6.384}, "sites": [["Y", "8j", 0.2335, 0.1002, 0], ["Te", "8j", 0.1274, 0.3524, 0], ["S", "4a", 0, 0, 0.25]], "relaxed_in": "r²SCAN+rVV10", "starting_structure": "a calculated one from the Alexandria database"}, "ground_state": {"method": "r²SCAN+rVV10", "program": "our DFT code", "energy_above_hull_meV_per_atom": 60, "magnetic_order": "none"}, "notes_on_the_results": {"notes": ["The remaining notes are on the crystal's structure and ground state.", "In r²SCAN+rVV10, a gap as narrow as this crystal's is often half the real one, or less."]}, "run_times": {"this_property": ["Our DFT code, r²SCAN+rVV10 single point with Bader charges (10 atoms, 144 k-points): 23 s on 4 vCPUs (AMD EPYC)."]}}